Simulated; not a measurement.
{"formula": "C6H4Ag2N8", "space_group": "Pna2_1", "property": "point defect", "of": {"defect": "Ag vacancy", "site": ["Ag", "4a", 0.15, 0.7929, 0.3896]}, "method": {"name": "HSE06 supercell at one k-point, with the atoms held where r²SCAN+rVV10 left them after a search in PBEsol, and corrected for its size", "program": "VASP 6.6.1, with our DFT code for the band gap and the permittivities, and pydefect 0.10.1 for the correction", "known_error": "This sort of defect wasn't checked systematically, but donors' levels deeper than 0.1 eV were 0.3 eV from measured ones on average, and anion vacancies' 0.5 eV; it binds localised holes less deeply than our study in r²SCAN, by up to 2 eV in the widest gaps."}, "notes": ["The remaining notes are on the crystal's structure and ground state.", "r²SCAN makes azides too stable beside N₂. So an azide can seem stable though the real one would release energy by giving off N₂.", "The gap in r²SCAN+rVV10 is typically 20 to 30% too narrow, by our tests."], "caution": "Some of these results are doubtful; see the notes after them.", "structure": {"cell": {"a": 12.65, "b": 3.493, "c": 19.871}, "sites": [["Ag", "4a", 0.1447, 0.1579, 0], ["Ag", "4a", 0.15, 0.7929, 0.3896], ["C", "4a", 0.1386, 0.6438, 0.6753], ["C", "4a", 0.1427, 0.3927, 0.7907], ["C", "4a", 0.1543, 0.9729, 0.1542], ["C", "4a", 0.1883, 0.7113, 0.6145], ["C", "4a", 0.1969, 0.9052, 0.2173], ["C", "4a", 0.1964, 0.4846, 0.7281], ["N", "4a", 0.0079, 0.6694, 0.0359], ["N", "4a", 0.0194, 0.2742, 0.8595], ["N", "4a", 0.0374, 0.3787, 0.7966], ["N", "4a", 0.0693, 0.305, 0.5036], ["N", "4a", 0.1101, 0.2265, 0.8917], ["N", "4a", 0.1491, 0.2803, 0.4725], ["N", "4a", 0.1889, 0.2986, 0.8491], ["N", "4a", 0.2103, 0.1219, 0.1032], ["H", "4a", 0.0558, 0.7122, 0.6817], ["H", "4a", 0.0734, 0.8957, 0.1426], ["H", "4a", 0.1461, 0.8384, 0.573], ["H", "4a", 0.1472, 0.7795, 0.2559]], "relaxed_in": "r²SCAN+rVV10", "starting_structure": "a measured one from the Crystallography Open Database"}, "values": {"host_band_gap_eV": 2.84, "stable_charges": [0, -1], "further_charges_may_be_stable": true, "transition_levels": [{"charges": "0/-1", "above_valence_band_eV": 0.78, "below_conduction_band_eV": 2.07}]}, "ground_state": {"method": "r²SCAN+rVV10", "program": "our DFT code", "energy_above_hull_meV_per_atom": 359, "magnetic_order": "none"}, "notes_on_the_results": {"notes": ["Charges from +3 to −1 were calculated, in a supercell of 240 atoms whose images lie 10.5 Å apart. There, at one mean-value k-point, away from Γ, VASP relaxed 16 defect structures with PBEsol, and then, with r²SCAN+rVV10, the best at each charge that the defect held. A relaxation stops, often at its first step in the second functional, once it is predicted to gain under 4 meV more in the first or 8 meV in the second, and that gain is counted. One that runs out of steps may have up to 50 meV left. The size correction (after Kumagai and Oba) uses a static permittivity taken as 4.9 to 6.0 by axis. In our DFT code's perturbation theory with r²SCAN a polar vibration is too near zero in frequency to fix the permittivity, and that vibration is taken as real and very soft. Of two sites it is on the one that is lowest at a charge of +1, by 0.42 eV in PBEsol. Its other charges were started only there, and on another site its levels may differ.", "VASP then ran HSE06 on three of the defect's structures and on the perfect cell, with the atoms held. Those are the states that were stable in r²SCAN or might become so, and the hybrid hasn't tested any other charge. The valence-band top is the perfect cell's highest level, moved by r²SCAN's step from its k-point to the true top, and the gap of 2.8 eV is HSE06's by our DFT code.", "As the Fermi level rises through the gap, the defect's charge goes from 0 to −1. (0/−1) lies 0.78 eV above the valence-band top and 2.07 eV below the conduction-band bottom. No positive state was found to be stable in the gap (but no starting structure put a second hole into the first one's distortion).", "Counting from the valence-band top, the study from r²SCAN+rVV10's energies, in the same gap, has (0/−1) at 1.38 eV. That study's energy at a charge of 0 isn't plain r²SCAN's, whose self-interaction tends to spread a carrier. The trapped hole's energy is taken from its orbital, as calculated in the same structure without that carrier.", "At a charge of 0, with one unpaired electron and 38% of the atoms' spin on one Ag, its 4 nearest N (at first 2.19 to 2.43 Å away) move by up to 0.1 Å outwards and 0.2 Å inwards, and its nearest H (at first 2.66 Å away) moves by under 0.05 Å on average. At a charge of −1, its 4 nearest N (at first 2.19 to 2.43 Å away) move by under 0.05 Å on average, and its nearest H (at first 2.66 Å away) moves about 0.05 Å inwards.", "With self-interaction taken out, the study in r²SCAN traps a hole 1.38 eV from the valence-band top, at a charge of 0. Methods can differ by half an eV or more on such a carrier, even on one structure.", "HSE06 often makes so wide a gap too narrow, by a few tenths of an eV or, in the widest, by over 2 eV, so levels may lie further from one edge or both than is given, and one just inside the true gap may be missed.", "The remaining notes are on the crystal's structure and ground state.", "Its volume ends 5% smaller than in the measured structure from which it began."]}, "run_times": {"this_property": ["Our DFT code, r²SCAN single point, 2 runs (80 atoms): 19 s (12 k-points) and 85 s (54 k-points) on 16 vCPUs (Intel Xeon).", "Our DFT code, r²SCAN single point with band energies, 3 runs (80 atoms): from 30 s (12 k-points, bands at 8 k-points) to 48 s (24 k-points, bands at 4 k-points) on 16 vCPUs (Intel Xeon), summing to 2.0 min.", "Our DFT code, HSE06 single point with band energies (80 atoms, 10 k-points, bands at 2 k-points): 6.5 min on 32 vCPUs (Intel Xeon).", "Our DFT code, r²SCAN DFPT Γ-point phonons, permittivity and Born charges with their ground state (80 atoms, 20 k-points, further k-points of its own for the field's response): 26 min on 16 vCPUs (Intel Xeon).", "pydefect, finite-size charge corrections, 40 runs: 2 to 6 s each on 4 vCPUs, summing to 2.9 min.", "Its runs, timed or not, include those on the perfect crystal, and the semilocal search for the defect's structures."]}}